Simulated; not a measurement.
{"formula": "YNi2IrB", "space_group": "P4/mmm", "property": "plasma frequency and Fermi velocity", "method": {"name": "r²SCAN", "program": "The DFT code and BoltzTraP2 26.3.1", "known_error": "In our tests on 28 metals, its plasma frequencies missed the measured ones by 13% in the median and were mostly too high, most of all in the magnets Fe and FeSn, at 1.7 and 2.6 times the measured."}, "notes": ["BoltzTraP2 interpolated the bands from 486 irreducible k-points. The sums over the Fermi surface are at 300 K, without spin–orbit coupling. The plasma frequency is Drude's, unscreened. All electrons are taken to have one mean free path λ, which isn't calculated. Correlations that make electrons heavier are left out.", "These are the figures of the magnetic order that is given, and can change much with that order."], "caution": "The crystal's structure or ground state is in some doubt; see the notes after the results.", "structure": {"cell": {"a": 4.06, "c": 4.114}, "sites": [["Y", "1a", 0, 0, 0], ["Ni", "2e", 0, 0.5, 0.5], ["Ir", "1c", 0.5, 0.5, 0], ["B", "1d", 0.5, 0.5, 0.5]], "relaxed_in": "r²SCAN", "starting_structure": "a calculated one from the Alexandria database"}, "values": {"plasma_frequency_eV": 3.74, "rms_fermi_velocity_1e5_m_per_s": 4.98, "resistivity_times_mean_free_path_1e-16_ohm_m2": 18.7, "lowest_plasma_frequency_eV": 3.59, "highest_plasma_frequency_eV": 4.02, "resistivity_times_mean_free_path_along_best_axis_1e-16_ohm_m2": 15.8, "resistivity_times_mean_free_path_along_worst_axis_1e-16_ohm_m2": 20.7}, "ground_state": {"method": "r²SCAN", "program": "dft", "energy_above_hull_meV_per_atom": 95, "magnetic_order": "antiferromagnetic"}, "notes_on_the_results": {"notes": ["The plasma frequency is 3.59 eV in the ab plane and 4.02 along c, with a root mean square of 3.74. On their own k-mesh, these sums have 0.29 states per eV and atom at the Fermi level.", "The resistivity times λ is 20.7 × 10⁻¹⁶ Ω m² in the ab plane and 15.8 along c, with a harmonic mean of 18.7.", "The remaining notes are on the crystal's structure and ground state.", "Only some starts reach its moments, and DFT often gives such a metal moments that the real one lacks, so this one's may not be real."]}, "run_times": {"this_property": ["r²SCAN single point with band energies, 3 runs (5 atoms, 1,296 k-points, spin-polarised): from 10 s (bands at 320 k-points) to 19 s (bands at 486 k-points) on 16 vCPUs, summing to 41 s.", "BoltzTraP2, band interpolation and Boltzmann transport, 2 runs (5 atoms, 8 bands): 9 s (486 irreducible k-points) and 10 s (189 irreducible k-points) on 4 vCPUs (AMD EPYC).", "Together these used 12 vCPU-minutes."]}}